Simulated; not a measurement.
{"formula": "MnVF5", "space_group": "C2/c", "property": "phonon spectrum", "method": {"name": "harmonic phonons by finite displacements in r²SCAN+U", "program": "The DFT code for the forces and phonopy 4.13 for the interpolation, with our own scripts for the force constants and sums", "known_error": "In our tests of r²SCAN on magnetic insulators, mostly with a U, the highest optical frequency at Γ, without any longitudinal shift, was typically 1% from the measured one and at worst 35% (17 crystals), and the entropy, which lacks the spins' part, up to 22% too low (4)."}, "notes": ["The force constants are from frozen waves at 6 distinct wavevectors, on a superlattice that is at least 10 Å across.", "The LO–TO splitting is from Born charges and ε∞ found by perturbation theory with PBEsol+U, on the crystal as relaxed in PBEsol+U, with a U of 3.9 eV on Mn and 2.4 eV on V, so the longitudinal modes and the highest frequency are less sure than the rest.", "The optical frequencies at Γ are without the shift of the longitudinal modes.", "The sums over the modes are given whether or not the crystal survives to each temperature, and leave out anharmonicity, thermal expansion and the spins' part.", "An instability between the calculated wavevectors could be missed, as could a weak one to a uniform strain.", "The Debye temperature is that of a Debye spectrum with the same mean frequency, and can lie far from the usual one, which rests on the sound waves.", "The dispersion's lines are in the reciprocal axes of the conventional cell, and run from Γ up to the wave that doubles the primitive cell. A point with * is interpolated, which is least sure for the lowest branches, and can make a real mode imaginary. At ζ = 0 the longitudinal modes have their shift for that direction.", "Wavevectors q are in the reciprocal axes of the conventional cell.", "The remaining notes are on the crystal's structure and ground state.", "In our tests on five chlorides and bromides, the gap in r²SCAN with a U was up to 1.5 eV too narrow. We have tested no fluoride, whose gap may be several eV too narrow.", "r²SCAN+U can choose the wrong magnetic order, or give one to a crystal that really has none."], "values": {"has_imaginary_modes": false, "highest_frequency_cm-1": 695, "optical_frequencies_at_gamma_cm-1": [46, 59, 82, 84, 122, 125, 126, 142, 149, 163, 171, 173, 188, 203, 210, 217, 219, 230, 231, 244, 248, 263, 271, 274, 304, 315, 317, 344, 438, 459, 473, 478, 490, 507, 522, 544, 584, 589, 605], "highest_longitudinal_frequency_at_gamma_cm-1": 695, "frequencies_at_zone_boundary_cm-1": {"q = (1/2, 1/2, 0)": [24, 43, 79, 91, 92, 110, 120, 125, 125, 132, 148, 148, 163, 168, 179, 185, 192, 194, 211, 218, 219, 226, 230, 240, 261, 285, 302, 319, 326, 326, 346, 436, 438, 466, 508, 515, 519, 534, 544, 591, 605, 656], "q = (0, 0, 1/2)": [57, 57, 70, 70, 84, 84, 104, 104, 118, 118, 135, 135, 164, 164, 182, 182, 206, 206, 220, 220, 245, 245, 255, 255, 263, 263, 294, 294, 316, 316, 385, 385, 466, 466, 487, 487, 524, 524, 590, 590, 618, 618], "q = (1/2, 1/2, 1/2)": [58, 75, 83, 90, 95, 103, 114, 118, 125, 126, 142, 148, 160, 168, 189, 189, 194, 198, 213, 218, 221, 225, 245, 255, 259, 262, 296, 302, 329, 336, 378, 380, 440, 464, 504, 514, 529, 529, 585, 596, 616, 618], "q = (1, 0, 0)": [59, 62, 66, 70, 91, 93, 121, 122, 127, 131, 134, 148, 172, 180, 187, 190, 190, 207, 208, 212, 217, 224, 234, 244, 255, 272, 277, 307, 311, 328, 384, 440, 476, 480, 500, 508, 523, 534, 560, 580, 591, 603], "q = (1, 0, 1/2)": [69, 69, 86, 86, 106, 106, 114, 114, 142, 142, 156, 156, 158, 158, 187, 187, 198, 198, 203, 203, 211, 211, 237, 237, 260, 260, 298, 298, 346, 346, 383, 383, 486, 486, 493, 493, 522, 522, 576, 576, 612, 612]}, "dispersion_cm-1": {"(ζ, 0, 0)": {"ζ = 0": [0, 0, 0, 46, 59, 82, 84, 122, 125, 126, 142, 149, 166, 171, 173, 188, 203, 210, 219, 220, 231, 245, 248, 262, 263, 271, 274, 304, 315, 317, 345, 438, 459, 473, 480, 490, 507, 522, 584, 589, 605, 695], "ζ = 1/2*": [39, 42, 53, 71, 87, 89, 96, 125, 126, 136, 141, 151, 166, 171, 175, 185, 189, 192, 211, 219, 229, 241, 241, 246, 255, 275, 303, 308, 312, 324, 349, 439, 476, 479, 481, 493, 522, 531, 550, 590, 599, 659], "ζ = 1": [59, 62, 66, 70, 91, 93, 121, 122, 127, 131, 134, 148, 172, 180, 187, 190, 190, 207, 208, 212, 217, 224, 234, 244, 255, 272, 277, 307, 311, 328, 384, 440, 476, 480, 500, 508, 523, 534, 560, 580, 591, 603]}, "(0, ζ, 0)": {"ζ = 0": [0, 0, 0, 46, 59, 82, 84, 122, 126, 130, 142, 163, 171, 171, 188, 196, 203, 217, 219, 220, 230, 231, 245, 248, 263, 271, 293, 304, 317, 317, 344, 438, 459, 473, 478, 507, 522, 544, 561, 589, 605, 640], "ζ = 1/2*": [38, 64, 73, 87, 89, 99, 122, 125, 129, 131, 140, 160, 162, 165, 175, 183, 195, 214, 217, 223, 227, 231, 232, 239, 254, 259, 269, 320, 323, 332, 368, 434, 441, 462, 506, 514, 533, 551, 555, 594, 600, 623], "ζ = 1": [59, 62, 66, 70, 91, 93, 121, 122, 127, 131, 134, 148, 172, 180, 187, 190, 190, 207, 208, 212, 217, 224, 234, 244, 255, 272, 277, 307, 311, 328, 384, 440, 476, 480, 500, 508, 523, 534, 560, 580, 591, 603]}, "(0, 0, ζ)": {"ζ = 0": [0, 0, 0, 46, 59, 84, 96, 125, 126, 142, 143, 149, 164, 171, 173, 188, 205, 210, 219, 225, 231, 237, 245, 248, 263, 271, 274, 315, 317, 332, 345, 438, 459, 473, 484, 490, 507, 534, 584, 589, 605, 626], "ζ = 1/4*": [30, 47, 55, 68, 70, 79, 92, 114, 117, 129, 142, 151, 164, 167, 172, 195, 195, 211, 222, 223, 232, 240, 247, 251, 266, 274, 279, 307, 309, 334, 354, 420, 461, 471, 485, 488, 514, 531, 586, 591, 610, 624], "ζ = 1/2": [57, 57, 70, 70, 84, 84, 104, 104, 118, 118, 135, 135, 164, 164, 182, 182, 206, 206, 220, 220, 245, 245, 255, 255, 263, 263, 294, 294, 316, 316, 385, 385, 466, 466, 487, 487, 524, 524, 590, 590, 618, 618]}}, "density_of_states": {"bin_width_cm-1": 40, "percent_of_modes": [1, 7, 11, 11, 11, 13, 9, 6, 5, 2, 2, 4, 6, 4, 4, 4, 1, 0]}, "mean_frequency_cm-1": 277, "mean_frequency_by_element_cm-1": {"Mn": 191, "V": 331, "F": 283}, "debye_temperature_of_the_mean_frequency_K": 532, "widest_gap_cm-1": 0, "zero_point_energy_meV_per_atom": 51.5, "vibrational_free_energy_meV_per_atom": {"50 K": 51, "100 K": 49, "200 K": 36, "298 K": 14, "600 K": -91, "1000 K": -288}, "vibrational_entropy_J_per_K_mol_atoms": {"50 K": 2.1, "100 K": 7.3, "200 K": 17.3, "298 K": 25.1, "600 K": 40.9, "1000 K": 53.2}, "isochoric_heat_capacity_J_per_K_mol_atoms": {"50 K": 4.5, "100 K": 10.8, "200 K": 17.8, "298 K": 20.9, "600 K": 23.8, "1000 K": 24.5}, "isochoric_specific_heat_at_298_K_J_per_g_K": 0.729, "mean_on_site_force_constant_N_per_m": {"Mn": 150, "V": 412, "F": 124}, "rms_displacement_along_one_axis_at_298_K_Å": {"Mn": 0.096, "V": 0.079, "F": 0.138}, "rms_displacement_along_one_axis_at_0_K_Å": {"Mn": 0.046, "V": 0.039, "F": 0.07}, "rms_displacement_by_axis_at_298_K_Å": {"Mn": {"a": 0.084, "b": 0.091, "c": 0.117}, "V": {"a": 0.074, "b": 0.082, "c": 0.08}, "F": {"a": 0.138, "b": 0.134, "c": 0.148}}}, "structure": {"cell": {"a": 8.726, "b": 6.284, "c": 7.536, "beta": 115.94}, "sites": [["Mn", "4e", 0, 0.4613, 0.25], ["V", "4a", 0, 0, 0], ["F", "4e", 0, 0.1075, 0.25], ["F", "8f", 0.0199, 0.2995, 0.9612], ["F", "8f", 0.2404, 0.0318, 0.6297]], "relaxed_in": "r²SCAN+U (U = 1.7 eV on Mn and 1 eV on V)", "starting_structure": "a calculated one from the Alexandria database"}, "ground_state": {"method": "r²SCAN+U", "program": "dft", "energy_above_hull_meV_per_atom": 6, "magnetic_order": "ferromagnetic"}, "notes_on_the_results": {"notes": ["The zone's boundary is listed only where a wave doubles the cell. The softest mode there has 99% of its kinetic energy on F. F moves furthest.", "The spectrum has no gap wider than 6 cm⁻¹.", "The forces are those of its calculated ferromagnetic order at 0 K."]}, "run_times": {"this_property": ["r²SCAN+U single point, 108 runs (spin-polarised): from 18 s (14 atoms, 128 k-points) to 92 s (28 atoms, 64 k-points) on 16 vCPUs (AMD EPYC), summing to 1.7 h.", "PBEsol+U single point, 4 runs (14 atoms, spin-polarised): from 9 s (32 k-points, light settings) to 14 s (63 k-points) on 4 vCPUs (AMD EPYC), summing to 47 s.", "PBEsol+U single point (14 atoms, 245 k-points, spin-polarised): 12 s on 16 vCPUs (AMD EPYC).", "PBEsol+U search for the lowest filling of the orbitals, 2 runs (14 atoms, 16 k-points, spin-polarised, light settings): 6 s to 2.0 min each on 4 vCPUs (AMD EPYC).", "PBEsol+U relaxation (14 atoms, 63 k-points, spin-polarised, 5 steps): 12 s on 16 vCPUs (AMD EPYC).", "PBEsol+U single point with band energies, 3 runs (14 atoms, 245 k-points, spin-polarised): from 15 s (bands at 34 k-points) to 17 s (bands at 122 k-points) on 16 vCPUs (AMD EPYC), summing to 48 s.", "PBEsol+U DFPT permittivity and Born charges with their ground state (14 atoms, 75 k-points, further k-points of its own for the field's response, spin-polarised): 87 s on 16 vCPUs (Intel Xeon).", "phonopy, phonon spectrum and thermal properties from given force constants (14 atoms): 4 s on 4 vCPUs (AMD EPYC).", "phonopy, phonon density of states from given force constants (14 atoms): 3 s on 4 vCPUs (AMD EPYC).", "phonopy, phonon dispersion from given force constants (14 atoms): 2 s on 4 vCPUs (AMD EPYC).", "Together these used 28 vCPU-hours."]}}